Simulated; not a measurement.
{"film": "hydrogenated amorphous silicon carbide (SiC:H) with 42% H", "gas": "HCl", "method": "Plane-wave PAW DFT in VASP 6.6.1, at Γ, in fixed periodic cells with one neutral molecule or atom of the gas. The learned potential PET-MAD-S 1.6, with D3, proposed the sites and paths, and chose the optimiser's steps. Any structure here was then relaxed on r²SCAN+rVV10's own forces, with a cutoff of 400 eV and VASP's standard PAW datasets for most non-metals. Those settings also gave the vibrations, and leave multiple bonds such as N₂'s about 1% too long. Energies are single points at those structures, with more accurate datasets and a cutoff of 600 eV, in r²SCAN+rVV10, rev-vdW-DF2, PBE0-D3(BJ) and r²SCAN. The last lacks long-range dispersion, and any of them may prefer another site or path than the first's. Spin is assumed to be absent. Energies have no zero-point or thermal term, unless they say so.", "cells": "The film is modelled by 5 periodic cells, with no surface, which were chosen from 12 for a low energy and a wide gap. Each was built from chosen groups, with no dangling bond, by Wooten, Winer and Weaire's bond switching on our own rough springs, at a chosen 1.95 g/cm³, so its chemistry is assumed, and a deposited film has more defects. The learned potential PET-MAD-S 1.6 then relaxed each, with or without a brief anneal, and kept whichever of 70 or more local disturbances lowered it, and r²SCAN+rVV10 relaxed it to zero stress. This case tried 5 of them, with their atoms relaxed again in VASP.", "check_against_measurements": "This case has no verdict of its own. r²SCAN+rVV10's medians, with zero-point energy, were compared with measurements by marks that were set beforehand. For He, Ne, H₂, O₂, Ar and N₂ in plain, melt-quenched amorphous SiO₂ they're 0.07 eV from silica glass's heats of solution on average, and five bind too strongly. That passes the mark of 0.1 eV, but is 64% of their mean size, so it shows little more than that they're small. SiO₂ of ordinary density that was built by bond switching does the same.", "known_errors": "These are in r²SCAN+rVV10, with percentages of the values' mean size. A case's cells scatter by 0.12 eV (33%) on average, as a standard deviation, so a median of five is itself rough. In cells of 22 films, nearly all of light elements, eight k-points, relaxing at the final settings, or single points in a second code (our DFT code) each moved the value by at most 0.006 eV (under 2%) on average, as did eight copies of the cell with one molecule, in the learned potential. A harder search from another seed found a site more than 0.05 eV lower in 1 of 30 cells, by 0.38 eV (57% of that one).", "film_alone": {"atoms_in_a_cell": {"Si": 40, "C": 44, "H": 60}, "density_g_per_cm3": 1.96, "median_gap_at_Γ_eV": {"r²SCAN+rVV10": 3.07, "rev-vdW-DF2": 2.79, "PBE0-D3(BJ)": 4.47, "r²SCAN": 3.1}}, "definitions": "A cell's energy of solution is that of moving one molecule or atom from the vacuum to the lowest site found in that cell, and is negative where it binds. The gas has to stay whole, with no new covalent bond, though it may bind to a metal's ion, and H₂O, NH₃, HF and H₂ to any cation. The potential relaxed it from dozens of starts in each cell, and r²SCAN+rVV10 from the lowest few of those. A real film also has rare sites that cells so small lack, which could hold the first of a gas more tightly. The gas's vibrations are harmonic, with the film held. One whose force constant is negative or under 0.05 eV/Å² is listed as soft, and is raised to that wherever it's used. The film's strain energy is that of its atoms as they stand, with the gas taken away, minus the relaxed film's. Two of the film's atoms count as bonded up to 0.33 Å beyond their covalent radii's sum, but not a metal to a metal, Si or Ge, nor two cations that only share an edge. A bond is listed as broken or made only if their distance also changes by more than 0.5 Å.", "cells_with_a_value": 5, "doubts": ["Some of these results are doubtful; see the notes after them."], "free_gas_in_r²SCAN+rVV10": {"bonds_Å": [1.277], "wavenumbers_per_cm": [2950]}, "median_energy_of_solution_eV": {"r²SCAN+rVV10": -0.2, "rev-vdW-DF2": -0.18, "PBE0-D3(BJ)": -0.25, "r²SCAN": 0.13}, "methods_with_dispersion_agree": {"on_the_sign": true, "spread_eV": 0.07, "as_a_percent_of_r²SCAN+rVV10's": 35}, "r²SCAN+rVV10's_median_with_the_gas's_zero-point_energy_eV": -0.16, "by_cell": {"cell 1": {"energy_above_the_free_gas_eV": {"r²SCAN+rVV10": -0.2, "rev-vdW-DF2": -0.18, "PBE0-D3(BJ)": -0.25, "r²SCAN": 0.13}, "r²SCAN+rVV10": {"zero-point_energy_above_the_free_gas's_eV": 0.05, "gas's_wavenumbers_per_cm": [90, 130, 200, 660, 720, 1910], "gas's_bonds_Å": [1.356], "nearest_contacts_Å": "H···C 1.79, H···Si 2.39, Cl···H 2.44, Cl···H 2.52, H···Si 2.61, H···H 2.69", "gas's_Bader_charge": -0.09, "from_its_centre_to_the_untouched_film's_nearest_atom_Å": 2.25, "film's_largest_move_Å": "H 0.22", "film's_strain_energy_eV": 0.13, "film's_bonds_changed": "none", "gas's_atoms_from_its_centre_Å": "Cl 0.03 0.00 -0.02; H -1.13 -0.05 0.67", "film's_atoms_within_4_Å_of_that_centre": "H 0.34 1.04 -2.21; H 0.09 -2.32 0.96; H 0.13 2.78 0.10; H -0.43 -1.99 -1.97; H 0.08 1.79 2.21; H 1.87 1.47 1.62; H -1.95 1.13 -1.87; H 2.50 -0.17 -1.68; H -1.42 2.60 -0.63; H 2.65 -1.40 0.67; C -2.51 -0.21 1.80; C -0.87 -2.73 1.30; Si -1.34 -1.42 2.62; C -0.48 3.15 -0.73; H 1.01 -1.11 -2.91; H 3.05 1.15 -0.63; Si 0.36 2.50 -2.38; H 1.81 -3.00 -0.11; C 0.22 -0.77 3.43; Si 2.05 -0.60 2.92; Si -1.75 -3.15 -0.36; C -0.71 -3.05 -1.87; C -0.67 1.97 3.00; Si -2.35 1.57 2.31; C 3.29 0.57 -1.53; C 2.56 1.11 2.40; C -3.09 -1.82 -0.93; C 2.87 -1.72 1.69; C -2.32 0.80 -2.84; Si -3.70 -0.90 0.55; H -2.79 2.42 1.18"}}, "cell 2": {"energy_above_the_free_gas_eV": {"r²SCAN+rVV10": 0.24, "rev-vdW-DF2": 0.34, "PBE0-D3(BJ)": 0.16, "r²SCAN": 0.55}, "r²SCAN+rVV10": {"zero-point_energy_above_the_free_gas's_eV": 0.06, "gas's_wavenumbers_per_cm": [100, 150, 190, 460, 610, 2380], "gas's_bonds_Å": [1.317], "nearest_contacts_Å": "H···H 1.44, H···H 2.17, Cl···H 2.51, H···Si 2.54, Cl···H 2.60, Cl···H 2.60", "gas's_Bader_charge": -0.05, "from_its_centre_to_the_untouched_film's_nearest_atom_Å": 1.76, "film's_largest_move_Å": "H 0.93", "film's_strain_energy_eV": 0.29, "film's_bonds_changed": "none", "gas's_atoms_from_its_centre_Å": "Cl -0.03 -0.03 0.00; H 0.88 0.91 -0.17", "film's_atoms_within_4_Å_of_that_centre": "H -0.28 1.80 1.43; H -0.38 -1.84 1.70; H 1.55 -1.67 -1.24; H 0.73 -0.67 -2.40; H -2.33 -1.28 -0.13; H 1.73 2.08 -0.21; H 1.74 -0.60 2.27; C 1.63 -1.27 -2.26; H -1.23 2.47 -1.33; H -1.78 0.92 -2.34; C -0.94 2.67 1.39; C 0.34 -2.66 1.72; Si -2.03 2.60 -0.08; H -1.65 -0.77 -2.78; Si -3.22 -0.37 -0.91; H 0.99 1.23 -2.98; H -0.59 -3.24 -0.78; H -0.92 0.42 3.26; H 3.22 -1.28 -0.07; C -2.38 0.02 -2.56; Si 2.09 -1.99 1.98; C -3.35 1.27 -0.01; Si 2.62 2.30 -1.40; H 3.20 1.62 1.29; H -3.22 -0.35 2.11; Si 0.00 -3.90 0.41; C 1.51 2.19 -2.91"}}, "cell 3": {"energy_above_the_free_gas_eV": {"r²SCAN+rVV10": -0.31, "rev-vdW-DF2": -0.28, "PBE0-D3(BJ)": -0.31, "r²SCAN": -0.03}, "r²SCAN+rVV10": {"zero-point_energy_above_the_free_gas's_eV": 0.04, "gas's_wavenumbers_per_cm": [50, 80, 160, 410, 460, 2450], "gas's_bonds_Å": [1.312], "nearest_contacts_Å": "H···H 1.39, H···H 2.31, H···H 2.44, H···H 2.47, Cl···H 2.51, H···H 2.57", "gas's_Bader_charge": -0.06, "from_its_centre_to_the_untouched_film's_nearest_atom_Å": 2.44, "film's_largest_move_Å": "H 0.12", "film's_strain_energy_eV": 0.04, "film's_bonds_changed": "none", "gas's_atoms_from_its_centre_Å": "Cl 0.01 0.03 0.00; H -0.40 -1.21 0.12", "film's_atoms_within_4_Å_of_that_centre": "H 1.03 2.10 -1.01; H -0.96 -2.47 -0.05; H -1.01 0.39 2.59; H 0.51 2.74 0.49; H 0.93 -1.73 2.13; H -1.35 2.07 -1.60; H 1.21 -2.52 -1.16; H -1.65 -1.93 -1.68; C 0.82 3.05 -0.52; H 2.69 0.06 1.79; H -1.68 -0.51 -2.73; H -3.24 0.31 -0.66; H 3.07 0.94 -1.09; H -1.65 -2.34 2.06; H 0.74 -1.21 -3.36; C -2.12 -1.50 -2.58; H 1.96 2.48 1.86; H 0.76 2.24 -2.90; Si -0.95 3.45 -1.19; C -1.84 0.39 3.31; H -2.02 3.10 0.98; H 2.78 -2.67 0.33"}}, "cell 4": {"energy_above_the_free_gas_eV": {"r²SCAN+rVV10": -0.53, "rev-vdW-DF2": -0.53, "PBE0-D3(BJ)": -0.53, "r²SCAN": -0.25}, "r²SCAN+rVV10": {"zero-point_energy_above_the_free_gas's_eV": 0.03, "gas's_wavenumbers_per_cm": [40, 60, 80, 300, 360, 2680], "gas's_bonds_Å": [1.297], "nearest_contacts_Å": "H···H 1.77, H···H 2.55, H···H 2.56, H···H 2.63, H···Si 2.85, Cl···H 2.93", "gas's_Bader_charge": -0.02, "from_its_centre_to_the_untouched_film's_nearest_atom_Å": 2.93, "film's_largest_move_Å": "H 0.05", "film's_strain_energy_eV": 0.01, "film's_bonds_changed": "none", "gas's_atoms_from_its_centre_Å": "Cl -0.02 0.02 -0.02; H 0.84 -0.77 0.53", "film's_atoms_within_4_Å_of_that_centre": "H -1.24 -1.32 -2.31; H -1.87 -2.27 -0.23; H -1.82 2.29 0.50; H 2.10 -1.89 1.08; H -0.67 -2.36 1.85; H 1.46 2.60 -0.79; H 2.90 -0.77 -0.98; H 0.39 2.21 -2.28; H 0.46 0.52 3.27; H 3.04 0.42 1.35; H -2.17 1.07 -2.60; H 0.33 0.92 -3.43; H 0.07 -3.59 -0.51; H 1.27 3.00 1.87; H 3.02 1.65 -1.52; H -3.07 0.79 2.08; H 2.14 -0.02 -3.18; C -0.01 -2.81 2.61; C 0.16 1.99 -3.33; H 0.25 -0.79 -3.82; C -1.93 3.38 0.48; C -1.94 -1.89 -2.94"}}, "cell 5": {"energy_above_the_free_gas_eV": {"r²SCAN+rVV10": -0.13, "rev-vdW-DF2": -0.08, "PBE0-D3(BJ)": -0.17, "r²SCAN": 0.16}, "r²SCAN+rVV10": {"zero-point_energy_above_the_free_gas's_eV": 0.05, "gas's_wavenumbers_per_cm": [50, 110, 210, 620, 720, 2000], "gas's_bonds_Å": [1.348], "nearest_contacts_Å": "H···C 1.70, H···H 1.83, H···H 1.88, H···Si 2.31, Cl···H 2.41, Cl···H 2.60", "gas's_Bader_charge": -0.1, "from_its_centre_to_the_untouched_film's_nearest_atom_Å": 2.29, "film's_largest_move_Å": "H 0.21", "film's_strain_energy_eV": 0.16, "film's_bonds_changed": "none", "gas's_atoms_from_its_centre_Å": "Cl 0.04 -0.01 0.00; H -1.24 0.42 0.01", "film's_atoms_within_4_Å_of_that_centre": "H 2.44 -0.03 0.12; H 1.93 0.23 1.77; H -1.15 -1.98 1.69; H -2.10 1.99 0.38; C -2.76 1.14 0.26; H -2.73 0.51 1.15; C 2.81 0.02 1.14; H -0.07 -0.34 -3.01; Si -0.65 -1.64 -2.58; H 1.16 2.76 1.03; C -2.37 -1.35 -1.76; H 2.82 0.81 -1.46; Si -2.99 0.42 -1.49; H -1.33 1.89 -2.49; H 1.67 -2.47 -1.63; H 0.83 3.33 -0.60; C 0.77 -2.84 -2.13; C -1.77 -2.86 1.45; Si -2.60 -2.60 -0.30; H 1.37 -3.43 0.67; C 1.50 3.46 0.26; H -1.29 3.72 -0.22; C -2.43 1.81 -2.58; H -2.71 -0.43 2.90"}}}, "notes_on_the_results": {"doubts": ["The gas broke up or bonded to the film in 56 of the learned potential's 1254 relaxations to a site. Those runs are left out. Many starts force it into tight places, so that share isn't a likelihood. Such a reaction could hold it more tightly, or carry it through in another form."]}, "run_times": ["r²SCAN+rVV10 relaxation and vibrations of the free gas, in VASP (2 atoms): 303 s on 16 vCPUs (Intel Xeon).", "single points in r²SCAN+rVV10, then rev-vdW-DF2, then r²SCAN, then PBE0-D3(BJ), in VASP, 16 runs (2 to 146 atoms): 176 to 1,477 s each on 16 vCPUs (AMD EPYC, Intel Xeon).", "r²SCAN+rVV10 relaxation of the film alone, in VASP, 10 runs (144 atoms): 176 to 511 s each on 16 vCPUs (AMD EPYC, Intel Xeon).", "the search for sites and paths with the learned potential PET-MAD-S 1.6, 5 runs (146 atoms): 5,962 to 11,206 s each on 16 vCPUs (AMD EPYC, Intel Xeon).", "r²SCAN+rVV10 relaxation of the gas at a site, in VASP, 11 runs (146 atoms): 108 to 915 s each on 16 vCPUs (AMD EPYC, Intel Xeon).", "r²SCAN+rVV10 search for the saddle at a top, in VASP, 21 runs (146 atoms): 234 to 2,417 s each on 16 vCPUs (AMD EPYC, Intel Xeon).", "r²SCAN+rVV10 relaxations from both sides of the highest top, in VASP, 5 runs (146 atoms): 312 to 3,138 s each on 16 vCPUs (AMD EPYC, Intel Xeon).", "single points in r²SCAN+rVV10, in VASP, 10 runs (144 atoms): 137 to 284 s each on 16 vCPUs (AMD EPYC, Intel Xeon).", "r²SCAN+rVV10 vibrations of the gas in the held film, in VASP, 10 runs (146 atoms): 542 to 880 s each on 16 vCPUs (AMD EPYC, Intel Xeon)."]}